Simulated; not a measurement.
{"formula": "YAg(CO3)2", "space_group": "C2/c", "property": "infrared spectrum", "method": {"name": "r²SCAN, from the harmonic vibrations at Γ and the Born charges", "program": "dft", "known_error": "In our tests of r²SCAN on 200 measured infrared and Raman lines of 41 crystals, half of the frequencies were within 1.6% and nine in ten within 7%, soft ones worst, but no intensity was compared with a measurement."}, "notes": ["By symmetry, the optical modes are 14Ag + 16Bg, seen in Raman spectra alone; and 13Au + 14Bu, seen in infrared spectra alone.", "Only a few kinds of bond are examined in naming a mode's motion, so it may also stretch others.", "The lines are at their harmonic, transverse frequencies. Stability away from Γ wasn't calculated. Intensities are areas, averaged over directions and for a mole of the formula as it's written. A relative one has the largest as 100, and is null where symmetry forbids the line. Brackets give the direction of the field that is absorbed. Only the main shares of the kinetic energy are given.", "The remaining notes are on the crystal's structure and ground state.", "r²SCAN puts Cu's and Ag's filled d levels too high, so such a compound's gap is typically 0.8 to 1.5 eV too narrow, and can close."], "caution": "Some of these results are doubtful; see the notes after them.", "values": {"infrared_active_lines": 27, "strongest_line_cm-1": 1360, "its_intensity_km_per_mol": 2820, "total_intensity_km_per_mol": 8215, "highest_polar_longitudinal_frequency_cm-1": 1631, "lines": [{"frequency_cm-1": 49, "symmetry": "Bg", "relative_intensity": null, "raman_active": true, "kinetic_energy": "Ag 88%"}, {"frequency_cm-1": 50, "symmetry": "Au (∥ b)", "relative_intensity": 0, "raman_active": false, "kinetic_energy": "Ag 50%, O 24%, Y 22%"}, {"frequency_cm-1": 54, "symmetry": "Ag", "relative_intensity": null, "raman_active": true, "kinetic_energy": "Ag 99%"}, {"frequency_cm-1": 62, "symmetry": "Bu (⊥ b)", "relative_intensity": 0, "raman_active": false, "kinetic_energy": "Ag 63%, Y 20%"}, {"frequency_cm-1": 82, "symmetry": "Bg", "relative_intensity": null, "raman_active": true, "kinetic_energy": "O 52%, Y 34%"}, {"frequency_cm-1": 99, "symmetry": "Bg", "relative_intensity": null, "raman_active": true, "kinetic_energy": "Ag 62%, O 29%"}, {"frequency_cm-1": 104, "symmetry": "Ag", "relative_intensity": null, "raman_active": true, "kinetic_energy": "Y 60%, O 33%"}, {"frequency_cm-1": 105, "symmetry": "Au (∥ b)", "relative_intensity": 2, "raman_active": false, "kinetic_energy": "O 72%, Ag 15%", "motion": "shifts CO₃ groups"}, {"frequency_cm-1": 128, "symmetry": "Bg", "relative_intensity": null, "raman_active": true, "kinetic_energy": "O 47%, Y 25%, Ag 23%"}, {"frequency_cm-1": 131, "symmetry": "Bu (⊥ b)", "relative_intensity": 1, "raman_active": false, "kinetic_energy": "O 68%"}, {"frequency_cm-1": 135, "symmetry": "Bu (⊥ b)", "relative_intensity": 2, "raman_active": false, "kinetic_energy": "O 85%", "motion": "turns CO₃ groups"}, {"frequency_cm-1": 142, "symmetry": "Ag", "relative_intensity": null, "raman_active": true, "kinetic_energy": "O 86%", "motion": "shifts CO₃ groups"}, {"frequency_cm-1": 154, "symmetry": "Bu (⊥ b)", "relative_intensity": 0, "raman_active": false, "kinetic_energy": "O 58%, Ag 26%"}, {"frequency_cm-1": 156, "symmetry": "Bg", "relative_intensity": null, "raman_active": true, "kinetic_energy": "O 69%, Y 23%"}, {"frequency_cm-1": 156, "symmetry": "Au (∥ b)", "relative_intensity": 0, "raman_active": false, "kinetic_energy": "O 92%", "motion": "turns CO₃ groups"}, {"frequency_cm-1": 161, "symmetry": "Ag", "relative_intensity": null, "raman_active": true, "kinetic_energy": "O 82%, C 15%", "motion": "shifts CO₃ groups"}, {"frequency_cm-1": 162, "symmetry": "Bu (⊥ b)", "relative_intensity": 3, "raman_active": false, "kinetic_energy": "O 67%, Y 25%"}, {"frequency_cm-1": 177, "symmetry": "Ag", "relative_intensity": null, "raman_active": true, "kinetic_energy": "O 99%", "motion": "turns CO₃ groups"}, {"frequency_cm-1": 180, "symmetry": "Bg", "relative_intensity": null, "raman_active": true, "kinetic_energy": "Y 54%, O 40%"}, {"frequency_cm-1": 199, "symmetry": "Ag", "relative_intensity": null, "raman_active": true, "kinetic_energy": "O 83%", "motion": "turns CO₃ groups"}, {"frequency_cm-1": 200, "symmetry": "Bg", "relative_intensity": null, "raman_active": true, "kinetic_energy": "O 90%", "motion": "turns CO₃ groups"}, {"frequency_cm-1": 202, "symmetry": "Au (∥ b)", "relative_intensity": 0, "raman_active": false, "kinetic_energy": "O 96%", "motion": "turns CO₃ groups"}, {"frequency_cm-1": 204, "symmetry": "Bu (⊥ b)", "relative_intensity": 4, "raman_active": false, "kinetic_energy": "O 60%, Y 28%"}, {"frequency_cm-1": 233, "symmetry": "Bg", "relative_intensity": null, "raman_active": true, "kinetic_energy": "O 71%, Y 24%", "motion": "turns CO₃ groups"}, {"frequency_cm-1": 242, "symmetry": "Au (∥ b)", "relative_intensity": 8, "raman_active": false, "kinetic_energy": "O 67%, Y 28%", "motion": "stretches Y–O"}, {"frequency_cm-1": 279, "symmetry": "Bu (⊥ b)", "relative_intensity": 18, "raman_active": false, "kinetic_energy": "O 59%, Y 28%", "motion": "shifts CO₃ groups"}, {"frequency_cm-1": 279, "symmetry": "Bg", "relative_intensity": null, "raman_active": true, "kinetic_energy": "O 65%, Y 23%", "motion": "shifts CO₃ groups"}, {"frequency_cm-1": 286, "symmetry": "Au (∥ b)", "relative_intensity": 0, "raman_active": false, "kinetic_energy": "O 86%", "motion": "shifts CO₃ groups"}, {"frequency_cm-1": 294, "symmetry": "Au (∥ b)", "relative_intensity": 8, "raman_active": false, "kinetic_energy": "O 74%, Y 17%", "motion": "shifts CO₃ groups"}, {"frequency_cm-1": 299, "symmetry": "Ag", "relative_intensity": null, "raman_active": true, "kinetic_energy": "O 68%, Y 22%", "motion": "shifts CO₃ groups"}, {"frequency_cm-1": 319, "symmetry": "Bg", "relative_intensity": null, "raman_active": true, "kinetic_energy": "O 70%", "motion": "shifts CO₃ groups"}, {"frequency_cm-1": 321, "symmetry": "Bu (⊥ b)", "relative_intensity": 9, "raman_active": false, "kinetic_energy": "O 72%", "motion": "stretches Y–O"}, {"frequency_cm-1": 326, "symmetry": "Ag", "relative_intensity": null, "raman_active": true, "kinetic_energy": "O 89%", "motion": "turns CO₃ groups"}, {"frequency_cm-1": 665, "symmetry": "Au (∥ b)", "relative_intensity": 0, "raman_active": false, "kinetic_energy": "O 92%", "motion": "bends CO₃ groups"}, {"frequency_cm-1": 670, "symmetry": "Bu (⊥ b)", "relative_intensity": 0, "raman_active": false, "kinetic_energy": "O 92%", "motion": "bends CO₃ groups"}, {"frequency_cm-1": 674, "symmetry": "Bg", "relative_intensity": null, "raman_active": true, "kinetic_energy": "O 92%", "motion": "bends CO₃ groups"}, {"frequency_cm-1": 681, "symmetry": "Ag", "relative_intensity": null, "raman_active": true, "kinetic_energy": "O 91%", "motion": "bends CO₃ groups"}, {"frequency_cm-1": 770, "symmetry": "Bu (⊥ b)", "relative_intensity": 0, "raman_active": false, "kinetic_energy": "O 91%", "motion": "bends CO₃ groups"}, {"frequency_cm-1": 771, "symmetry": "Bg", "relative_intensity": null, "raman_active": true, "kinetic_energy": "O 91%", "motion": "bends CO₃ groups"}, {"frequency_cm-1": 772, "symmetry": "Ag", "relative_intensity": null, "raman_active": true, "kinetic_energy": "O 91%", "motion": "bends CO₃ groups"}, {"frequency_cm-1": 784, "symmetry": "Au (∥ b)", "relative_intensity": 0, "raman_active": false, "kinetic_energy": "O 89%", "motion": "bends CO₃ groups"}, {"frequency_cm-1": 813, "symmetry": "Au (∥ b)", "relative_intensity": 4, "raman_active": false, "kinetic_energy": "C 78%, O 22%", "motion": "bends CO₃ groups"}, {"frequency_cm-1": 816, "symmetry": "Bu (⊥ b)", "relative_intensity": 3, "raman_active": false, "kinetic_energy": "C 80%, O 20%", "motion": "bends CO₃ groups"}, {"frequency_cm-1": 817, "symmetry": "Ag", "relative_intensity": null, "raman_active": true, "kinetic_energy": "C 79%, O 21%", "motion": "bends CO₃ groups"}, {"frequency_cm-1": 819, "symmetry": "Bg", "relative_intensity": null, "raman_active": true, "kinetic_energy": "C 79%, O 21%", "motion": "bends CO₃ groups"}, {"frequency_cm-1": 1113, "symmetry": "Au (∥ b)", "relative_intensity": 0, "raman_active": false, "kinetic_energy": "O 98%", "motion": "stretches C–O symmetrically"}, {"frequency_cm-1": 1114, "symmetry": "Bu (⊥ b)", "relative_intensity": 2, "raman_active": false, "kinetic_energy": "O 98%", "motion": "stretches C–O symmetrically"}, {"frequency_cm-1": 1116, "symmetry": "Bg", "relative_intensity": null, "raman_active": true, "kinetic_energy": "O 99%", "motion": "stretches C–O symmetrically"}, {"frequency_cm-1": 1121, "symmetry": "Ag", "relative_intensity": null, "raman_active": true, "kinetic_energy": "O 98%", "motion": "stretches C–O symmetrically"}, {"frequency_cm-1": 1360, "symmetry": "Bu (⊥ b)", "relative_intensity": 100, "raman_active": false, "kinetic_energy": "C 72%, O 28%", "motion": "stretches C–O antisymmetrically"}, {"frequency_cm-1": 1389, "symmetry": "Ag", "relative_intensity": null, "raman_active": true, "kinetic_energy": "C 71%, O 29%", "motion": "stretches C–O antisymmetrically"}, {"frequency_cm-1": 1398, "symmetry": "Au (∥ b)", "relative_intensity": 3, "raman_active": false, "kinetic_energy": "C 72%, O 28%", "motion": "stretches C–O antisymmetrically"}, {"frequency_cm-1": 1420, "symmetry": "Bg", "relative_intensity": null, "raman_active": true, "kinetic_energy": "C 71%, O 28%", "motion": "stretches C–O antisymmetrically"}, {"frequency_cm-1": 1519, "symmetry": "Ag", "relative_intensity": null, "raman_active": true, "kinetic_energy": "C 72%, O 28%", "motion": "stretches C–O antisymmetrically"}, {"frequency_cm-1": 1526, "symmetry": "Bu (⊥ b)", "relative_intensity": 86, "raman_active": false, "kinetic_energy": "C 72%, O 28%", "motion": "stretches C–O antisymmetrically"}, {"frequency_cm-1": 1547, "symmetry": "Bg", "relative_intensity": null, "raman_active": true, "kinetic_energy": "C 72%, O 28%", "motion": "stretches C–O antisymmetrically"}, {"frequency_cm-1": 1560, "symmetry": "Au (∥ b)", "relative_intensity": 38, "raman_active": false, "kinetic_energy": "C 71%, O 28%", "motion": "stretches C–O antisymmetrically"}]}, "structure": {"cell": {"a": 9.583, "b": 8.234, "c": 7.195, "beta": 119.97}, "sites": [["Ag", "4e", 0, 0.0704, 0.25], ["Y", "4e", 0, 0.5873, 0.25], ["C", "8f", 0.239, 0.3642, 0.2792], ["O", "8f", 0.0932, 0.3753, 0.1169], ["O", "8f", 0.1537, 0.2151, 0.7327], ["O", "8f", 0.2364, 0.0565, 0.5526]], "relaxed_in": "r²SCAN", "starting_structure": "a calculated one from the Alexandria database"}, "ground_state": {"method": "r²SCAN", "program": "dft", "energy_above_hull_meV_per_atom": 9, "magnetic_order": "none"}, "notes_on_the_results": {"notes": ["The second strongest line, at 1526 cm⁻¹, is 86% as strong as the strongest, so a small error could make them change places.", "The Born charges, as means over directions and each element's atoms, are 1.24 for Ag, 4.14 for Y, 2.36 for C and −1.68 for O. A line's dipole needn't follow from the mean Born charges, since their principal values run from 0.96 to 1.58 for Ag, from 0.48 to 3.56 for C and from −3.43 to −0.63 for O."]}, "run_times": {"this_property": ["r²SCAN DFPT Γ-point phonons, permittivity and Born charges with their ground state (20 atoms, 36 k-points, further k-points of its own for the field's response): 64 s on 16 vCPUs (Intel Xeon)."]}}